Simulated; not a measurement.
{"formula": "SnF4", "space_group": "I4/mmm", "property": "point defect", "of": {"defect": "Al on Sn's site"}, "method": {"name": "r²SCAN+rVV10 supercell at one k-point, searched from several starting structures in PBEsol, corrected for its size, and set against HSE06's band edges", "program": "VASP 6.6.1, with our DFT code for the band edges and the permittivity, and pydefect 0.10.1 for the correction", "known_error": "Twenty-four acceptors' levels were 0.26 eV from measured ones on average, and mostly too deep; formation energies were 0.5 eV off for Schottky and Frenkel pairs, nearly all in halides, and a like calculation of neutral oxygen vacancies was 0.8 eV off."}, "notes": ["Charges from +3 to −1 were calculated, in a supercell of 80 atoms whose images lie 11.2 Å apart. There, at one mean-value k-point, away from Γ, VASP relaxed 16 defect structures with PBEsol, and then, with r²SCAN+rVV10, the best at each charge that the defect held. A relaxation stops, often at its first step in the second functional, once it is predicted to gain under 4 meV more in the first or 8 meV in the second, and that gain is counted. One that runs out of steps may have up to 50 meV left. The size correction (after Kumagai and Oba) uses a static permittivity of 4.0 to 10.5 by axis.", "Only the nearest neighbours are listed, so longer bonds may be left out.", "The remaining notes are on the crystal's structure and ground state.", "The gap of a halide in r²SCAN+rVV10 is typically 25 to 35% too narrow, by our tests."], "caution": "Some of these results are doubtful; see the notes after them.", "structure": {"cell": {"a": 4.062, "c": 7.67}, "sites": [["Sn", "2a", 0, 0, 0], ["F", "4c", 0, 0.5, 0], ["F", "4e", 0, 0, 0.2462]], "relaxed_in": "r²SCAN+rVV10", "starting_structure": "a measured one from the Crystallography Open Database"}, "values": {"stable_charges": null, "transition_levels": null, "formation_energy_with_fermi_level_at_valence_band_top_eV": null, "formation_energy_with_fermi_level_in_mid_gap_eV": null}, "ground_state": {"method": "r²SCAN+rVV10", "program": "our DFT code", "energy_above_hull_meV_per_atom": 0, "magnetic_order": "none"}, "notes_on_the_results": {"notes": ["The band edges are HSE06's, by our DFT code, 5.7 eV apart. Aligned by the mean electrostatic potential, HSE06's valence-band top lies 1.13 eV below r²SCAN+rVV10's, and its conduction-band bottom 0.36 eV above r²SCAN+rVV10's, whose gap is 4.18 eV with the supercell's settings. These values leave out spin–orbit coupling, which hardly changes the ground state's gap. Unless it is said below, a deep level stays put while those edges move, so its depth changes by that edge's shift.", "The defect's levels aren't settled, since at a charge of +3 and +2 the whole cell rearranged. Started from the same rearrangement, the perfect supercell gains nothing that matters in PBEsol, so the rearrangement is the defect's own, and reaches too far for this cell.", "The study goes on without counting those runs of the defect, so none of the numbers below is settled. That leaves no calculated state at a charge of +3 and +2, though one there may be stable. It may lie far lower, so any formation energy below may be far too high, and any charge beyond those that were calculated is a guess. As the Fermi level rises through the gap, the defect's charge goes from 0 to −1. (0/−1) lies 3.05 eV above the valence-band top and 2.62 eV below the conduction-band bottom: its hole traps itself on a single F (one with 1 Al neighbour). That comes from the closed shell's own orbital, counted from the band edge, which avoids the self-interaction that spreads such a carrier. This level moves with that edge, so HSE06's shift is no part of its depth. A missing state could only deepen the acceptor level.", "At a charge of −1, it has 6 F at 1.71 to 1.95 Å, where Sn had 6 F at 1.89 to 2.03 Å. At a charge of 0 the defect has the trapped hole. 93% of its orbital is on one F. The F's bond to Al, of 1.71 Å, lengthens by 0.26 Å.", "Formation energy, not settled: 1.35 eV with the Fermi level in mid-gap (1.35 eV at the valence-band top and −1.28 eV at the conduction-band bottom), under the conditions of growth that favour the defect most, with chemical potentials, counted from the elements at 0 K, of −12.36 eV for Al and −9.01 eV for Sn, in equilibrium with F₂ gas at 1000 K and 1 bar and solid AlF₃ from the Materials Project. Where the energy is below zero, the defect would form until it had moved the Fermi level.", "At a charge of 0 the defect can capture an electron from the conduction-band bottom, which frees 2.62 eV. Its luminescence isn't settled, since its levels aren't, so these numbers are only for information. The atoms then move, by 3.7 amu^½ Å in mass-weighted distance, and give 1.64 eV to phonons, so the emission peaks at 0.98 eV. Of that relaxation, 0.52 eV is the correction for the cell's size, mostly for the ions' polarisation beyond it. The motion and its forces are only those within the cell. By the forces that set off that motion, the phonons' mean energy is 51 meV, and so the Huang–Rhys factor is 32. That makes the band 0.68 eV wide at half its height in the cold, and 0.79 eV at 300 K. The two states' parabolas cross 0.15 eV up, which is the classical barrier to capture without light. Any error in HSE06's gap passes into these energies.", "At a charge of +3 and +2 at least one starting structure didn't settle, or rearranged the whole cell, and is left out.", "These further numbers aren't settled. A state at a charge of +2 isn't counted, since the whole cell rearranged. If it is counted, then by r²SCAN+rVV10's own states, at +2, +1, 0 and −1, without the trapped one, (+2/0) lies 0.43 eV above the valence-band top.", "The remaining notes are on the crystal's structure and ground state.", "Learned potentials relaxed some other structures of this formula and put them higher, and DFT didn't calculate them, so one may still be lower."]}, "run_times": {"this_property": ["Our DFT code, r²SCAN single point, 2 runs (5 atoms): 4 s (128 k-points) and 6 s (600 k-points) on 4 vCPUs (AMD EPYC).", "Our DFT code, r²SCAN single point with band energies, 3 runs (5 atoms): from 4 s (7×7×7 k-mesh, bands at 4 k-points) to 7 s (128 k-points, bands at 90 k-points) on 4 vCPUs (AMD EPYC), summing to 16 s.", "Our DFT code, HSE06 single point with band energies (5 atoms, 75 k-points, bands at 1 k-point): 8 s on 16 vCPUs (AMD EPYC).", "Our DFT code, r²SCAN DFPT Γ-point phonons, permittivity and Born charges with their ground state (5 atoms, 128 k-points, further k-points of its own for the field's response): 15 s on 4 vCPUs (AMD EPYC).", "pydefect, finite-size charge corrections, 22 runs: 2 to 3 s each on 4 vCPUs (AMD EPYC), summing to 57 s.", "Its runs, timed or not, include those on the perfect crystal, and any on an element, but not those behind its hull of competing phases."]}}